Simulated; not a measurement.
{"formula": "SrF2", "space_group": "Fm-3m", "property": "sound speeds, the Debye temperature, and rough estimates of the thermal conductivity", "method": {"name": "Christoffel's equation for sound, starting from the crystal as relaxed in PBE+D3", "program": "dft", "run_in": "PBE+D3", "by_quantity": ["Debye temperature, longitudinal speed of sound, transverse speed of sound: PBE+D3, from the elastic constants"], "in_general": "The elastic constants, from strained cells in the ground state's own method, give the speeds and the Debye temperature. Cahill's model gives the conductivity of a glass, and Slack's formula a rough one for the crystal, with no scattering calculated and the anharmonicity guessed from Poisson's ratio. In our test on 51 measured crystals, with r²SCAN's elastic constants, Slack's was typically off by a factor of 2.6, either way. The ground state's own program gives the stresses. Our own scripts fit the elastic constants to them, and apply the published formulas."}, "structure": {"cell": {"a": 5.817}, "sites": [["Sr", "4a", 0, 0, 0], ["F", "8c", 0.25, 0.25, 0.25]], "relaxed_in": "PBE+D3", "starting_structure": "a measured one from the Crystallography Open Database"}, "values": {"longitudinal_sound_speed_of_a_polycrystal_in_km/s": 5.13, "shear_sound_speed_of_a_polycrystal_in_km/s": 2.78, "Debye_mean_of_the_sound_speeds_in_km/s": 3.09, "highest_sound_speed_in_any_direction_in_km/s": 5.31, "lowest_sound_speed_in_any_direction_in_km/s": 2.63, "acoustic_impedance_of_a_polycrystal_in_MRayl": 21.7, "Debye_temperature_from_the_elastic_constants_in_K": 362, "least_lattice_thermal_conductivity_at_300_K_by_Cahill's_model_in_W/(m_K)": 0.83, "lattice_thermal_conductivity_at_300_K_by_Slack's_formula_in_W/(m_K)": 8.5}, "notes_on_the_results": {"notes": ["Sound, from the elastic constants by the DFT code's PBE+D3: in a polycrystal 5.13 km/s lengthwise and 2.78 in shear, from a bulk modulus of 68.0 GPa, a shear modulus of 32.7 GPa and a density of 4.24 g/cm³. Its acoustic impedance is 21.7 MRayl.", "The three waves' speeds in km/s are 5.31, 2.63 and 2.63 along a. Over all directions they range from 2.63 to 5.31.", "Debye temperature: 362 K, from a mean speed of 3.09 km/s, which is over the single crystal's directions and weights the slowest waves most.", "Cahill's model gives 0.83 W/(m K) at 300 K for the conductivity that its lattice would have as a glass, which is roughly the least that it could have.", "Slack's formula gives 8.5 W/(m K) at 300 K, for 3 atoms in the primitive cell and a Grüneisen parameter of 1.73, which is only guessed from Poisson's ratio, 0.29. No scattering of phonons was calculated."]}, "run_times": {"this_calculation": ["PBE+D3 relaxation in a fixed cell for the elastic constants, 2 runs (3 atoms, 7×7×7 k-mesh, 3 steps): 4 s each on 4 vCPUs (Intel Xeon)."]}}